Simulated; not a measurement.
{"formula": "Ta2V3Mn", "space_group": "P6_3/mmc", "property": "plasma frequency and Fermi velocity", "method": {"name": "r²SCAN", "program": "The DFT code and BoltzTraP2 26.3.1", "known_error": "In our tests on 28 metals, its plasma frequencies missed the measured ones by 13% in the median and were mostly too high, most of all in the magnets Fe and FeSn, at 1.7 and 2.6 times the measured."}, "notes": ["BoltzTraP2 interpolated the bands from 1524 irreducible k-points. The sums over the Fermi surface are at 300 K, without spin–orbit coupling. The plasma frequency is Drude's, unscreened. All electrons are taken to have one mean free path λ, which isn't calculated. Correlations that make electrons heavier are left out."], "structure": {"cell": {"a": 5.045, "c": 7.862}, "sites": [["Ta", "4f", "1/3", "2/3", 0.0594], ["V", "6h", 0.8332, 0.6664, 0.25], ["Mn", "2a", 0, 0, 0]], "relaxed_in": "r²SCAN", "starting_structure": "a calculated one from the Open Quantum Materials Database"}, "values": {"plasma_frequency_eV": 3.19, "rms_fermi_velocity_1e5_m_per_s": 3.79, "resistivity_times_mean_free_path_1e-16_ohm_m2": 18.9, "lowest_plasma_frequency_eV": 3.15, "highest_plasma_frequency_eV": 3.26, "resistivity_times_mean_free_path_along_best_axis_1e-16_ohm_m2": 18.7, "resistivity_times_mean_free_path_along_worst_axis_1e-16_ohm_m2": 19.4}, "ground_state": {"method": "r²SCAN", "program": "dft", "energy_above_hull_meV_per_atom": 21, "magnetic_order": "none"}, "notes_on_the_results": {"notes": ["The plasma frequency is 3.15 eV in the ab plane and 3.26 along c, with a root mean square of 3.19. On their own k-mesh, these sums have 0.39 states per eV and atom at the Fermi level.", "The resistivity times λ is 18.7 × 10⁻¹⁶ Ω m² in the ab plane and 19.4 along c, with a harmonic mean of 18.9.", "The remaining notes are on the crystal's structure and ground state.", "The crystal lies 21 meV per atom above another structure of this formula, one from the Materials Project in space group R-3m."]}, "run_times": {"this_property": ["r²SCAN single point with band energies (12 atoms, 320 k-points, bands at 48 k-points): 17 s on 4 vCPUs (Intel Xeon).", "r²SCAN single point with band energies, 9 runs (12 atoms, 320 k-points): from 7 s (bands at 105 k-points) to 24 s (bands at 320 k-points) on 16 vCPUs, summing to 2.6 min.", "BoltzTraP2, band interpolation and Boltzmann transport, 5 runs (12 atoms, 7 bands): from 2 s (48 irreducible k-points) to 21 s (1,524 irreducible k-points) on 4 vCPUs (AMD EPYC), summing to 34 s.", "Together these used 45 vCPU-minutes."]}}